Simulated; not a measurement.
{"formula": "KTlSc2S4", "space_group": "P-6m2", "property": "band gap", "method": {"name": "HSE06, without phonons or spin–orbit coupling, but for the values that name the coupling", "program": "dft", "known_error": "In our tests on 56 compounds of Tl, Pb or Bi, HSE06 without spin–orbit coupling missed the measured gap by 0.5 eV on average, and was usually too wide."}, "notes": ["HSE06's band edges were sought on its k-mesh, at points where the ground state's bands lie at or near their edges, and where its own levels pointed to a narrower gap. So a place that symmetry doesn't fix is usually taken from those bands, and is only rough.", "The change that spin–orbit coupling makes to the gap is from HSE06 made self-consistent with it.", "In our tests on 16 gaps under 4 eV, HSE06 with the coupling was 0.2 eV narrower than measured on average, and it can be 1 eV narrower in an ionic crystal.", "Coordinates of k are in the reciprocal axes of the conventional cell."], "structure": {"cell": {"a": 3.804, "c": 14.75}, "sites": [["K", "1a", 0, 0, 0], ["Tl", "1d", "1/3", "2/3", 0.5], ["Sc", "2i", "2/3", "1/3", 0.2473], ["S", "2g", 0, 0, 0.3426], ["S", "2h", "1/3", "2/3", 0.1517]], "relaxed_in": "r²SCAN", "starting_structure": "a calculated one from the Open Quantum Materials Database"}, "values": {"band_gap_eV": 2.17, "gap_type": "indirect", "valence_top_at": "near k = (0.04, 0, 0.5)", "conduction_bottom_at": "M", "least_direct_gap_eV": 3.24, "least_direct_gap_at": "near k = (0.04, 0, 0.5)", "band_gap_with_spin_orbit_eV": 1.96, "least_direct_gap_with_spin_orbit_eV": 3.22}, "ground_state": {"method": "r²SCAN", "program": "dft", "energy_above_hull_meV_per_atom": 2, "band_gap_eV": 1.74, "band_gap_with_spin_orbit_eV": 1.58, "magnetic_order": "none"}, "run_times": {"this_property": ["HSE06 single point with band energies, 2 runs (8 atoms, bands at 3 k-points): 21 s (50 k-points) and 26 s (72 k-points) on 16 vCPUs (Intel Xeon).", "HSE06+SOC single point with band energies (8 atoms, 50 k-points, bands at 3 k-points): 1.9 min on 16 vCPUs (Intel Xeon).", "Together these used 43 vCPU-minutes."]}}